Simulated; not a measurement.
{"formula": "Ba5Y8Ni4O21", "space_group": "I4/m", "property": "electric field gradients and quadrupole couplings", "method": {"name": "r²SCAN+U (U = 2.4 eV on Ni)", "program": "our DFT code", "known_error": "In our tests on 74 crystals, none a known magnet or with a U, 83 quadrupole couplings lay typically 10% from the measured ones, but small ones can be far off, and in four salts with nearly degenerate d orbitals Fe's Mössbauer splittings were mostly 1.6 to 3 times too large."}, "notes": ["The gradients are for atoms at rest. Vzz is the tensor's principal value of largest size. A coupling is the size of eQVzz/h, for the isotope's tabulated quadrupole moment Q (Stone, IAEA, INDC(NDS)-0833, 2021). A site's number counts its element's sites in the structure's order.", "The gradient at Ni is less sure than the known error says. In our repeats of gradients over 0.3 × 10²¹ V/m² that passed our other checks, our DFT code's and VASP's sizes differed by over a quarter at 17 of 48 sites of Ni and 12 of 44 of Ir, against 4% of all others.", "The gradients are those of the magnetic state, whose order, uneven filling of the orbitals or slight distortion can give a site a gradient or an asymmetry that the structure's symmetry forbids. Where it makes a site's atoms differ, the largest is given. An NQR line leaves out the hyperfine field of that order, which would split it.", "The remaining notes are on the crystal's structure and ground state.", "In our tests on oxides of divalent Mn or Ni, the gap in r²SCAN with a U was mostly too narrow, by up to 1.8 eV.", "r²SCAN+U can choose the wrong magnetic order, or give one to a crystal that really has none."], "caution": "Some of these results are doubtful; see the notes after them.", "values": {"sites": {"Ba1": {"Vzz_1e21_V_per_m2": -8.29, "asymmetry": 0.0, "isotope": "137Ba", "quadrupole_coupling_size_MHz": 47.3, "highest_NQR_line_MHz": 23.7}, "Ba2": {"Vzz_1e21_V_per_m2": 4.37, "asymmetry": 0.54, "isotope": "137Ba", "quadrupole_coupling_size_MHz": 24.9, "highest_NQR_line_MHz": 13.0}, "Y1": {"Vzz_1e21_V_per_m2": 1.57, "asymmetry": 0.81}, "Y2": {"Vzz_1e21_V_per_m2": 4.37, "asymmetry": 0.8}, "Ni": {"Vzz_1e21_V_per_m2": 5.55, "asymmetry": 0.02, "isotope": "61Ni", "quadrupole_coupling_size_MHz": 21.7, "highest_NQR_line_MHz": 10.9}, "O1": {"Vzz_1e21_V_per_m2": -0.49, "asymmetry": 0.01, "Vzz_axis": "along c", "isotope": "17O", "quadrupole_coupling_size_MHz": 0.306, "highest_NQR_line_MHz": 0.092}, "O2": {"Vzz_1e21_V_per_m2": 4.3, "asymmetry": 0.09, "Vzz_axis": "at right angles to c (towards a neighbouring Ni)", "isotope": "17O", "quadrupole_coupling_size_MHz": 2.66, "highest_NQR_line_MHz": 0.798}, "O3": {"Vzz_1e21_V_per_m2": 2.22, "asymmetry": 0.72, "Vzz_axis": "along its bonds to Ni and Y", "isotope": "17O", "quadrupole_coupling_size_MHz": 1.38, "highest_NQR_line_MHz": 0.381}, "O4": {"Vzz_1e21_V_per_m2": 2.48, "asymmetry": 0.73, "Vzz_axis": "towards a neighbouring Ni", "isotope": "17O", "quadrupole_coupling_size_MHz": 1.54, "highest_NQR_line_MHz": 0.425}}}, "structure": {"cell": {"a": 13.708, "c": 5.694}, "sites": [["Ba", "2a", 0, 0, 0], ["Ba", "8h", 0.1377, 0.4624, 0], ["Y", "8h", 0.1667, 0.7502, 0], ["Y", "8h", 0.3562, 0.5882, 0], ["Ni", "8h", 0.0406, 0.2454, 0], ["O", "2b", 0, 0, 0.5], ["O", "8h", 0.0367, 0.6308, 0], ["O", "16i", 0.0476, 0.8213, 0.2486], ["O", "16i", 0.1466, 0.2593, 0.2448]], "relaxed_in": "r²SCAN+U (U = 2.4 eV on Ni)", "starting_structure": "a guess, made by putting other elements into another crystal's structure, and relaxing or resizing it with learned potentials"}, "ground_state": {"method": "r²SCAN+U", "program": "our DFT code", "energy_above_hull_meV_per_atom": 0, "magnetic_order": "ferrimagnetic", "kind_of_order_is_decided_in_this_method": false}, "notes_on_the_results": {"notes": ["By Löwdin's projections, O2's p orbital along the axis of Vzz holds 1.63 electrons, and the two across it 1.71 each on average; O3's p orbital along the axis of Vzz holds 1.67 electrons, and the two across it 1.70 each on average; O4's p orbital along the axis of Vzz holds 1.67 electrons, and the two across it 1.70 each on average. These counts move charge from anions to cations, so they compare only between sites with like neighbours, and to about 0.03 electron. In our tests an imbalance of under 0.2 electron followed the gradient poorly.", "Where the asymmetry is near 1, Vzz's sign and axis say little.", "The remaining notes are on the crystal's structure and ground state.", "The magnetic order is undecided, since the lowest states are too close to rank with confidence.", "The gap depends on the order: in r²SCAN+U and on the same k-points, another state, with opposed spins and no net moment, has a gap that is 0.32 eV wider."]}, "run_times": {"this_property": ["Our DFT code, r²SCAN+U single point with electric field gradients (38 atoms, 96 k-points, spin-polarised): 2.6 min on 16 vCPUs (AMD EPYC).", "Our DFT code, r²SCAN+U single point (38 atoms, 96 k-points, spin-polarised): 3.8 min on 16 vCPUs (AMD EPYC).", "Together these used 1.7 vCPU-hours."]}}